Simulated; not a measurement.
{"title": "A matched pair for the selective deposition of Ni: Ni(dmap)₂, with BuSH as the inhibitor, on TiN(100) and on Si₃N₄", "precursor": "Ni(dmap)₂ [bis(1-dimethylamino-2-propoxo)nickel]", "inhibitor": "BuSH [butanethiol]", "co-reactant": "H₂ [hydrogen]", "series": ["Selective deposition: each precursor, after BuSH [butanethiol], on two surfaces. The first is bare TiN(100), and the second is amorphous Si₃N₄ with 4.3 NH₂ and 4.3 NH per nm²"], "method": "Plane-wave PAW DFT, on periodic slabs. Learned potentials quenched any glass and proposed the poses and paths, and r²SCAN+rVV10 refined the lowest, so it gives the structures, bond lengths and charges. The other functionals' energies are single points on those structures, with hybrids only where the slab has a gap. A lower pose or path may exist, and only a few sorts of first reaction were searched. On a layer those were up to three sorts at what is left of the surface, and one attack on the inhibitor.", "known_errors": "Such calculations failed our test of whether they predict a measured selectivity. A kinetic rule, which we fixed beforehand, turned their energies into a call of growth on one surface, on the other, or with no selectivity. It was right for 22 of 50 published cases (44%), where always saying “no selectivity” is right for 25. Of the 25 selective cases it got 6 and had 3 backwards, and it called 9 of the other 25 selective. Where all the functionals agreed it was right for 19 of 38. On 24 further cases it got 11, as does that same guess. This tests the slabs, the energies and that rule together, and says nothing of any one energy's accuracy. The simpler comparisons of rates that are given here weren't tested themselves, and neither they nor the methods' agreement should be read as a forecast of whether or where a film grows. Each surface is one small, ideal patch, which is taken to stay as it is. A rate is that of the most reactive site that was found, however scarce, so a face with few such sites can seem as reactive as one with many. Steps, grain boundaries, dirt, later reactions, the precursor's decomposition in the gas and the growth of nuclei are left out, so a ratio of first steps' rates isn't a film's selectivity. This method's transition states missed our check against measurements: r²SCAN+rVV10 put 18 of 19, mostly of small molecules on silicon and metals, lower against the gas than experiments do, and was off by 0.38 eV on average (76% of their mean size, or 3.7 decades in a rate at 250 °C), and rev-vdW-DF2 by 0.30 eV (59%). A second check judged r²SCAN+rVV10's mean errors by pass marks that we fixed beforehand. Its measurements are mostly of small molecules, and its desorptions mostly of weakly bound ones, near 200 K. The 55 free-energy barriers to desorption from metals were 22% off, mostly too high, which passes, but is no better than guessing one value for all (rev-vdW-DF2 was 30% off, mostly too low, and misses). Without Au and Ag r²SCAN+rVV10's error is 32%, which would miss. The 31 on bare oxides and graphite were 18% off, which passes (rev-vdW-DF2 was 29% off, and misses). The 20 prefactors of desorption were 1.5 decades off, mostly too high, which only just passes, but is no better than guessing one value for all. The 16 free-energy barriers to a first reaction on metals were 26% off, mostly too low, which misses (rev-vdW-DF2 was 26% off, mostly too low, and misses). The 14 free-energy barriers to a layer's decomposition on metals were 51% off, mostly too high, which misses, and is no better than guessing one value for all (rev-vdW-DF2 was 50% off, and misses). The worst was four times too high, in a perfect layer that left its fragments no free site, and 3 more layers gave no value. The 10 chances that a precursor reacts at a collision were 4.2 decades off, too high in 8, which misses, and is no better than guessing one value for all (rev-vdW-DF2 was 4.0 decades off, too high in 8, and misses). About half of those references are our estimates from the dose that saturates a face, whereas the calculation is for its best site. The 12 chances that H₂ or CH₄ reacts at a collision with a metal were 1.6 decades off, too high in 12, which passes (rev-vdW-DF2 was 1.0 decades off, too high in 10, and passes). The 43 full layers' densities were 27% off, which misses. On metals the outcome was right for 42 of 43 molecules that react on heating, and 18 of 27 that leave whole, which misses. Another 5 of its slowest cases hadn't ended. No rate was checked for a precursor of Mo, Ru or Hf, on a native oxide, or for any precursor on a layer. The Si₃N₄ slab isn't in its lowest form. The values here count from the slab as it was prepared, unless they say otherwise.", "definitions": "Energies are electronic ones, in eV, with no zero-point term. A binding energy, a top and a reaction energy count from the surface and the molecule apart, and are negative where they lie lower. A reaction's top is its highest saddle, or what stands in for one, and its products may lie higher still. Its barrier is that top above the whole molecule's bound state, as it's given. No barrier was searched between that state and the gas or a path's start, so the desorption barrier is taken as the binding's size. A reaction's values are those of the site where its path was followed, and its product may lie lower at another. A table of the fastest reaction's rates takes each method's own fastest at each temperature. But on a layer each reaction's way in from the gas was followed too, and gives the top where it's the harder step. A layer's loss counts from the intact layer, with any co-reactant apart. It's that of one of the better-held molecules, so a weaker one may go sooner, and the last ones later. A method that has no value for it is given r²SCAN+rVV10's in the fates. Those and the uptakes are a freshly dosed layer's, before any co-reactant. A star marks what is bound to the surface, and ·H a molecule or ligand that has taken up a hydrogen.", "rates": {"about": "Rates are by transition-state theory, from each named method's energies on r²SCAN+rVV10's structures, with a value for each temperature. The spread is the range of the methods' logarithms. rev-vdW-DF2 and optB88-vdW are close kin, so their agreement shows little. Gases are ideal, with their translation, rigid rotation, symmetry number and spin. Calculated vibrations are r²SCAN+rVV10's harmonic ones, of the whole molecule and of the surface's light atoms that it engages. A small imaginary one counts as real, and any under 50 cm⁻¹ is raised to that. Estimated vibrations come from a rule of ours, which turns a gas's rigid motions into soft vibrations and is fitted to calculated ones, so their prefactors are only typical ones. On 919 calculated states, most of them outside that fit, it misses the free energy's thermal part by 12% on average (about 13-fold in a rate at 280 °C), and by far more with bulky ligands, so it's shifted to match a like calculated state where there is one. For a bulky precursor that is bonded or reacting on an insulator's layer, that shift instead comes from fits of ours to how tightly its structure is held, made on about 4,000 calculated states. With each face left out in turn, they miss those states' thermal part by 5% on average (about threefold in a rate at 250 °C). They're less sure in the most crowded states, and at a top that is no saddle. On a conductor's layer the same fits are used, and are less sure, since they were made on insulators. They're corrected there by half of their mean miss on the clean face, for that precursor or else for others. Every site is taken to cover 0.2 nm², to match the calculated one, to ignore its neighbours and to trap each molecule that strikes it while it's empty. Desorption follows from that by detailed balance. “At once” marks a constant over kT/h, about 10¹³ s⁻¹, where this theory fails and no spread is given. A reaction's rate is how fast an unreacted site is converted for good, if that were its only reaction. A product can fall back until its by-product leaves, or until a further step uses it up, which is assumed to take a second. Only the time that a site spends unreacted is counted, so a rate can exceed that step's. A reaction with no barrier, whose product lies below the bound molecule, is taken straight from the gas, with no wait as that molecule, so its rate is an upper limit. A layer's group that leaves as a molecule counts as lost only once it's in the gas. An H atom that splits off an arriving molecule on a metal is assumed not to return. The rate includes the wait for a molecule, so it can't exceed the collisions, and methods that all reach that limit may still differ on the barrier. Tunnelling, other conformers and a weakly bound molecule's free gliding are left out, so the spread isn't the whole error. These are single steps on an ideal face, and not rates of growth.", "celsius": [150, 250, 350], "pressures_Pa": {"precursor": 10, "inhibitor": 100, "co-reactant": 100}}, "surfaces": {"TiN(100)": {"is": "bare TiN(100)", "work_function_eV": {"r²SCAN+rVV10": 2.78}}, "Si₃N₄": {"is": "amorphous Si₃N₄ with 4.3 NH₂ and 4.3 NH per nm²", "note": "This is one patch of 1.2 nm² of one glass, whose sites differ from each other and from other patches'. Its top has tetrahedra that share an edge, which may be unusually reactive.", "slab's_band_edges_from_the_vacuum_eV": {"r²SCAN+rVV10": {"highest_filled": -4.53, "lowest_empty": -0.76}, "HSE06-D3(BJ)": {"highest_filled": -5.15, "lowest_empty": -0.75}}}}, "precursor_on_the_clean_surfaces": {"TiN(100)": {"cell": "1.78 nm², 160 atoms before the gas, 3×3 k-points and 540 eV", "doubts": ["Some of these results are doubtful; see the notes after them."], "whole_molecule": {"held_by": "2 bonds between its O and the face's Ti and 1 bond between its Ni and the face's N", "shortest_distances_Å": {"its O to the face's Ti": 1.93, "its Ni to the face's N": 1.85}, "its_most_stretched_bond": "Ni–N, by 83%", "bader_charge_of_the_bound_molecule_e": -0.88, "binding_energy_eV": {"r²SCAN+rVV10": -2.85, "rev-vdW-DF2": -2.57, "optB88-vdW": -2.93, "spread": "0.36 eV (13%)"}, "vibrations": "calculated", "desorption": {"log10_prefactor_per_second_at_250_C": 17.2, "log10_rate_constant_per_second": {"r²SCAN+rVV10": [-16.3, -9.9, -5.6], "rev-vdW-DF2": [-13.0, -7.2, -3.3], "optB88-vdW": [-17.2, -10.6, -6.2], "spread": [4.2, 3.4, 2.9]}}}, "fastest_reaction_by_r²SCAN+rVV10_at_250_C": {"equation": "Ni(dmap)₂ → NiC₅H₁₂NO* + C₅H₁₂NO*", "doubts": ["Some of these results are doubtful; see the notes after them."], "sort": "a reaction in which its Ni–N bond parts", "bader_charge_of_the_gas's_atoms_at_its_end_e": -0.93, "vibrations": "calculated", "notes_on_the_results": {"doubts": ["No barrier was found on the path to its product, so its rate is an upper limit.", "Its path starts from a shallow minimum 1.70 eV above the bound molecule in r²SCAN+rVV10, so a molecule that has settled needs at least that much.", "Its reaction energy is that of a lower form of the product, to which no way was calculated."]}}, "other_reactions": [{"equation": "Ni(dmap)₂ → Ni(dmap)* + dmap*", "doubts": ["Some of these results are doubtful; see the notes after them."], "notes_on_the_results": {"doubts": ["At 250 °C its product mostly falls back.", "Another proposed path, which might be lower, came to nothing in DFT.", "One of its bonds parts where no saddle was located, so its saddle is that of another stage."]}}, {"equation": "Ni(dmap)₂ → C₁₀H₂₃N₂NiO₂* + H*, by C–H scission, with the H going to the face's N", "doubts": ["Some of these results are doubtful; see the notes after them."], "notes_on_the_results": {"doubts": ["At 250 °C its product mostly falls back.", "Another proposed path, which might be lower, came to nothing in DFT."]}}], "notes_on_the_results": {"doubts": ["The bound molecule has a bond far longer than in the gas (Ni–N, by 83%), so it's only loosely called whole. Its binding, and the barriers that count from it, are those of a molecule that has already opened or partly come apart."]}}, "Si₃N₄": {"cell": "2.33 nm², 210 atoms before the gas, 1×1 k-points and 540 eV", "doubts": ["Some of these results are doubtful; see the notes after them."], "whole_molecule": {"held_by": "2 hydrogen bonds between its O and the face's H", "shortest_distances_Å": {"its O to the face's H": 2.08}, "bader_charge_of_the_bound_molecule_e": 0.02, "binding_energy_eV": {"r²SCAN+rVV10": -1.2, "rev-vdW-DF2": -1.05, "optB88-vdW": -1.39, "HSE06-D3(BJ)": -1.3, "ωB97M-V": -1.31, "spread": "0.34 eV (28%)"}, "vibrations": "calculated", "desorption": {"log10_prefactor_per_second_at_250_C": 18.7, "log10_rate_constant_per_second": {"r²SCAN+rVV10": [5.8, 8.3, 9.9], "rev-vdW-DF2": [7.5, 9.7, 11.1], "optB88-vdW": [3.5, 6.4, 8.4], "HSE06-D3(BJ)": [4.5, 7.3, 9.1], "ωB97M-V": [4.4, 7.1, 9.0], "spread": [4.0, 3.3, 2.7]}}}, "fastest_reaction_by_r²SCAN+rVV10_at_250_C": {"equation": "N–H* + Ni(dmap)₂ → N–Ni(dmap)* + Hdmap", "doubts": ["Its rate, and any one energy for its whole equation, let the by-product leave as the product takes its settled form, which has more bonds to the face. No barrier to that was searched for, so the rate is an upper limit."], "sort": "exchange of its dmap with the face's N–H", "lengths_at_its_top_Å": {"N–H, parting": 1.93, "H–O, forming": 0.99, "Ni–N, forming": 1.87}, "reaction_energy_with_the_by_product_in_the_gas_eV": {"r²SCAN+rVV10": 0.62, "rev-vdW-DF2": 0.63, "optB88-vdW": 0.54, "HSE06-D3(BJ)": 0.41, "ωB97M-V": 0.57, "spread": "0.22 eV (35%)"}, "vibrations": "calculated", "log10_prefactor_per_second_at_250_C": 13.7}, "other_reactions": [{"equation": "Ni(dmap)₂ → NiC₁₀H₂₄N₂O₂*, with new covalent bonds, with further changes of bonds", "no_result": "DFT followed it, but its top, its product or its rate was unsound, so its values are left out. As calculated it wasn't clearly faster than those that are given, though it might be."}], "notes_on_the_results": {"doubts": ["The search for poses also met a reacted state at about -1.5 eV in r²SCAN+rVV10, below the bound molecule and every product on the surface that is given. No path to it is given, so the molecule may be held more firmly than these values and rates suggest."]}}}, "inhibitor_on_the_clean_surfaces": {"TiN(100)": {"cell": "1.16 nm², 104 atoms before the gas, 3×3 k-points and 510 eV", "whole_molecule": {"held_by": "1 bond between its S and the face's Ti", "shortest_distances_Å": {"its S to the face's Ti": 2.68}, "bader_charge_of_the_bound_molecule_e": -0.04, "binding_energy_eV": {"r²SCAN+rVV10": -1.06, "rev-vdW-DF2": -0.93, "optB88-vdW": -1.07, "spread": "0.14 eV (13%)"}, "vibrations": "calculated", "desorption": {"log10_prefactor_per_second_at_250_C": 17.6, "log10_rate_constant_per_second": {"r²SCAN+rVV10": [6.0, 8.3, 9.8], "rev-vdW-DF2": [7.6, 9.6, 10.8], "optB88-vdW": [5.9, 8.2, 9.7], "spread": [1.7, 1.4, 1.1]}}}, "fastest_reaction_by_r²SCAN+rVV10_at_250_C": {"equation": "BuSH → SBu* + H*, by S–H scission, with the H going to the face's N", "doubts": ["Some of these results are doubtful; see the notes after them."], "sort": "scission of its S–H bond at the face's N", "lengths_at_its_top_Å": {"S–H, parting": 1.55, "H–N, forming": 1.45}, "bader_charge_of_the_gas's_atoms_at_its_end_e": -0.27, "vibrations": "calculated and estimated", "log10_prefactor_per_second_at_250_C": 13.4, "notes_on_the_results": {"doubts": ["By r²SCAN+rVV10 at 250 °C its H could return within a second, so its rate holds only if that H is carried off."]}}, "other_reactions": [{"equation": "BuSH → SBu* + H*, by S–H scission, on the face's metal atoms"}, {"equation": "BuSH → SH* + C₄H₉*"}]}, "Si₃N₄": {"cell": "1.16 nm², 105 atoms before the gas, 1×1 k-points and 510 eV", "whole_molecule": {"held_by": "1 hydrogen bond between its H and the face's N and 1 hydrogen bond between its S and the face's H", "shortest_distances_Å": {"its H to the face's N": 2.03, "its S to the face's H": 2.5}, "bader_charge_of_the_bound_molecule_e": -0.04, "binding_energy_eV": {"r²SCAN+rVV10": -0.77, "rev-vdW-DF2": -0.71, "optB88-vdW": -0.87, "HSE06-D3(BJ)": -0.88, "ωB97M-V": -0.77, "spread": "0.17 eV (22%)"}, "vibrations": "calculated", "desorption": {"log10_prefactor_per_second_at_250_C": 17.4, "log10_rate_constant_per_second": {"r²SCAN+rVV10": [9.4, 10.9, 11.9], "rev-vdW-DF2": [10.1, 11.5, 12.4], "optB88-vdW": [8.2, 9.9, 11.1], "HSE06-D3(BJ)": [8.0, 9.8, 11.0], "ωB97M-V": [9.4, 10.9, 11.9], "spread": [2.1, 1.7, 1.4]}}}, "fastest_reaction_by_r²SCAN+rVV10_at_250_C": {"equation": "NH₂* + BuSH → SBu* + NH₃", "sort": "condensation of its S–H with the face's N–H group", "lengths_at_its_top_Å": {"S–H, parting": 2.42, "H–N, forming": 1.02, "Si–S, forming": 2.84}, "reaction_energy_with_the_by_product_in_the_gas_eV": {"r²SCAN+rVV10": -0.19, "rev-vdW-DF2": -0.22, "optB88-vdW": -0.29, "HSE06-D3(BJ)": -0.34, "ωB97M-V": -0.2, "spread": "0.15 eV (79%)"}, "the_same_with_the_product_settled_to_a_lower_form_which_the_rates_do_not_use_eV": {"r²SCAN+rVV10": -0.32, "rev-vdW-DF2": -0.33, "optB88-vdW": -0.42, "HSE06-D3(BJ)": -0.46, "ωB97M-V": -0.36, "spread": "0.14 eV (44%)"}, "desorption_barrier_of_the_by_product_eV": {"r²SCAN+rVV10": 0.54, "rev-vdW-DF2": 0.51, "optB88-vdW": 0.57, "HSE06-D3(BJ)": 0.56, "ωB97M-V": 0.55, "spread": "0.06 eV (11%)"}, "vibrations": "calculated", "log10_prefactor_per_second_at_250_C": 11.6}, "other_reactions": [{"equation": "BuSH → SBu* + H*, by S–H scission, opening one of the face's Si–N bonds", "notes_on_the_results": {"doubts": ["At 250 °C its product mostly falls back."]}}]}}, "inhibitor_layers": {"TiN(100)": {"form": "a layer of C₄H₉S from BuSH, held by S–Ti bonds (BuSH → C₄H₉S* + ½ H₂)", "doubts": ["Some of these results are doubtful; see the notes after them."], "molecules_in_the_cell": 10, "molecules_per_nm2": 5.6, "height_Å": 7.6, "bonds_to_the_face": {"S–Ti": {"for_each_molecule": 1.8, "mean_Å": 2.59}}, "share_of_the_face_hidden_from_above": 1.0, "widest_opening_from_above_Å": 0.1, "widest_opening_with_one_missing_Å": 0.3, "energy_of_adding_the_first_eV": {"r²SCAN+rVV10": -1.57, "rev-vdW-DF2": -1.33, "optB88-vdW": -1.49, "spread": "0.24 eV (15%)"}, "loss_by_heat": {"equation": "C₄H₉S* → C₄H₉* + S*", "doubts": ["Like thiolates on this face pass their alkyl to a neighbour's S, over far lower tops. No such path was calculated here, so the layer may go sooner than this.", "Some of these results are doubtful; see the notes after them."], "reaction_energy_eV": {"r²SCAN+rVV10": 2.25, "rev-vdW-DF2": 2.47, "optB88-vdW": 2.38, "spread": "0.22 eV (10%)"}, "vibrations": "calculated and estimated", "notes_on_the_results": {"doubts": ["By r²SCAN+rVV10 at 250 °C its product mostly falls back, so its rate of crossing is an upper limit on its decomposing by this path.", "A stretch of its way has no located saddle, and a higher one may lie there.", "In C₄H₉S* → C₄H₉* + S* nothing was followed to the gas. Its products lie where the path ended, which may be far above their lowest places. So the molecule may decompose nearly as fast as it crosses that top.", "The layer is crowded, in that its weakest molecule gains up to 0.6 eV less than a lone one in r²SCAN+rVV10. Any one molecule's loss can relieve that, so a fast loss may only thin the layer."]}}, "loss_by_H₂": {"equation": "C₄H₉S* + H₂ → BuSH + H* (one of its paths)", "doubts": ["Some of these results are doubtful; see the notes after them."], "vibrations": "calculated", "notes_on_the_results": {"doubts": ["A stretch of its way has no located saddle, and a higher one may lie there.", "This is of H₂'s binding. No bound state of the whole molecule was found.", "The layer is crowded, in that its weakest molecule gains up to 0.6 eV less than a lone one in r²SCAN+rVV10. Any one molecule's loss can relieve that, so a fast loss may only thin the layer."]}}, "notes_on_the_results": {"doubts": ["The program warned of the cell with 8 molecules (density in vacuum).", "The program warned of the cell with 10 molecules (density in vacuum).", "The program warned of the cell with 11 molecules (density in vacuum)."]}}, "Si₃N₄": {"height_Å": 4.0, "bonds_to_the_face": {"S–Si": {"for_each_molecule": 1.0, "mean_Å": 2.16}}, "share_of_the_face_hidden_from_above": 0.75, "widest_opening_with_one_missing_Å": 5.9, "face's_protons_left_in_the_cell": {"N–H": 9}, "energy_of_adding_the_first_eV": {"r²SCAN+rVV10": -0.42, "rev-vdW-DF2": -0.42, "optB88-vdW": -0.54, "HSE06-D3(BJ)": -0.61, "ωB97M-V": -0.45, "spread": "0.19 eV (45%)"}, "notes_on_the_results": {"doubts": ["By r²SCAN+rVV10 this form wouldn't be taken up in 100 s at 100 Pa and then stay for a second, between 100 and 300 °C, so the layer may not form."]}}}, "precursor_on_a_full_layer": {"TiN(100)": {"cell": "1.78 nm², with 300 atoms in the slab and its layer, 2×2 k-points and a cutoff of 540 eV", "not_searched": ["The clean face's reaction Ni(dmap)₂ → C₁₀H₂₃N₂NiO₂* + H*, by C–H scission, with the H going to the face's N wasn't searched here."], "whole_molecule": {"held_by": "no bond or hydrogen bond, going by distances", "shortest_distances_Å": {"its H to an inhibitor's H": 2.04}, "height_of_its_Ni_above_the_undisturbed_layer's_highest_heavy_atom_Å": 3.6, "bader_charge_of_the_bound_molecule_e": 0.11, "binding_energy_eV": {"r²SCAN+rVV10": -0.57, "rev-vdW-DF2": -0.51, "optB88-vdW": -0.81, "spread": "0.30 eV (53%)"}, "vibrations": "estimated", "desorption": {"log10_rate_constant_per_second": {"r²SCAN+rVV10": ["at once", "at once", "at once"], "rev-vdW-DF2": ["at once", "at once", "at once"], "optB88-vdW": [10.6, 12.3, "at once"]}}}, "notes_on_the_results": {"doubts": ["The search met a form of the layer that lies 0.61 eV below the one that it was given, and its energies count from that."]}}, "Si₃N₄": "It wasn't calculated, since this layer isn't shown to stay at any of these temperatures, by any of the methods."}, "precursor_on_a_layer_with_one_molecule_missing": {"TiN(100)": {"cell": "1.78 nm², with 286 atoms in the slab and its layer, 2×2 k-points and a cutoff of 540 eV", "not_searched": ["The clean face's reaction Ni(dmap)₂ → C₁₀H₂₃N₂NiO₂* + H*, by C–H scission, with the H going to the face's N wasn't searched here."], "whole_molecule": {"held_by": "no bond or hydrogen bond, going by distances", "shortest_distances_Å": {"its H to an inhibitor's H": 2.21}, "height_of_its_Ni_above_the_undisturbed_layer's_highest_heavy_atom_Å": 2.9, "bader_charge_of_the_bound_molecule_e": 0.12, "binding_energy_eV": {"r²SCAN+rVV10": -0.67, "rev-vdW-DF2": -0.62, "optB88-vdW": -0.94, "spread": "0.32 eV (48%)"}, "vibrations": "estimated", "desorption": {"log10_rate_constant_per_second": {"r²SCAN+rVV10": [12.4, "at once", "at once"], "rev-vdW-DF2": [12.9, "at once", "at once"], "optB88-vdW": [9.2, 11.1, 12.3], "spread": [3.7, null, null]}}}, "notes_on_the_results": {"doubts": ["The search met a form of the layer that lies 0.19 eV below the one that it was given, and its energies count from that."]}}, "Si₃N₄": "It wasn't calculated, since this layer isn't shown to stay at any of these temperatures, by any of the methods."}, "comparison": {"about": "These are calculated steps on ideal slabs, and no forecast of whether or where a film grows, even where the methods agree. A rule that we built on such steps called 22 of 50 published cases of selective deposition rightly (44%), where always saying “no selectivity” gets 25. What follows comes from the same states as the rates above. The precursor's uptake is how often an empty site gains it for at least a second. Where the bound molecule stays that long, every collision is assumed to count, less any that a calculated saddle before that state turns back. Otherwise it's the collisions times the chance of its likeliest reaction that leaves its central atom there. It has a range where a product can fall back or carry that atom off, or where the whole molecule, if it ignored its neighbours, would fill most sites but leaves within a second, as the further step that uses that state up takes a second or no time. Where r²SCAN+rVV10 has a by-product leave within that second, its calculated exit is the further step, and gives no range. By our own criterion the inhibitor stays where a lone molecule takes the layer's form within 100 s at 100 Pa, and then can't return to the gas within a second. A form that loses an H to a metal, or an acidic one to a bare metallic nitride's N or a metal's adsorbed O (whose hop to the metal is assumed), stays instead unless it's over 0.2 eV uphill in free energy, with that H adsorbed or gone as H₂ at 0.1 Pa, and always where we lack the H's energy. The layer is then taken to be complete, unless heat removes one of its molecules, or takes one over the top of a scission on a metal (other than a β hydrogen's), within a second, which may only thin it, and the precursor then has no rate. Nor has it where a form that wouldn't last crosses such a top, or loses one of two fragments other than H, sooner than it returns to the gas. Otherwise, where no form stays the surface is taken to be clean, though a few molecules may still break there, and where only another form does, whose layer wasn't calculated, the precursor has no rate. A layer is full by our own cut-off on what a further molecule gains, and a missing molecule's site is as it was before the inhibitor came. Further bonds, cross-links and reactions of a molecule's leftover ligands are left out, and only a few sorts of loss were searched. A form that has given off a by-product is assumed not to return, though on a hydroxylated oxide it might, by taking a neighbouring OH's proton.", "the_inhibitor's_fate": {"TiN(100)": {"note": "These leave out a possible way of decomposing, which wasn't searched.", "r²SCAN+rVV10": ["stays", "stays", "stays"], "rev-vdW-DF2": ["stays", "stays", "stays"], "optB88-vdW": ["stays", "stays", "stays"]}, "Si₃N₄": {"r²SCAN+rVV10": ["reacts too slowly to stay", "reacts too slowly to stay", "reacts too slowly to stay"], "rev-vdW-DF2": ["reacts too slowly to stay", "reacts too slowly to stay", "reacts too slowly to stay"], "optB88-vdW": ["reacts too slowly to stay", "reacts too slowly to stay", "reacts too slowly to stay"], "HSE06-D3(BJ)": ["reacts too slowly to stay", "reacts too slowly to stay", "reacts too slowly to stay"], "ωB97M-V": ["reacts too slowly to stay", "reacts too slowly to stay", "reacts too slowly to stay"]}}, "log10_of_the_precursor's_uptake_on_TiN(100)_over_that_on_Si₃N₄": {"without the inhibitor": {"r²SCAN+rVV10": [6.3, 5.8, 5.6], "rev-vdW-DF2": [7.8, 7.3, 6.9], "optB88-vdW": ["0.0 to 5.3", 4.3, 4.2], "spread": [7.8, 3.0, 2.7]}}, "at_250_C": {"the inhibitor": "By r²SCAN+rVV10, on TiN(100) the inhibitor stays, and on Si₃N₄ it reacts too slowly to stay. On TiN(100) the layer's form lasts only if the H that it loses is carried off. On TiN(100) the layer may decompose far sooner than calculated, by a scission that wasn't searched. On Si₃N₄ the inhibitor would react in about 10^4.7 s, so a longer dose or a slightly lower barrier would leave some of it.", "without the inhibitor": "By r²SCAN+rVV10, on TiN(100) the precursor binds by 2.9 eV and stays, and is assumed to be taken up at every collision, which is an upper limit, as any barrier on its way in is left out. On TiN(100) its bound state already has a bond far longer than in the gas, and so is partly reacted. On Si₃N₄ the precursor is taken up by reacting (N–H* + Ni(dmap)₂ → N–Ni(dmap)* + Hdmap), at about 10^-2 s⁻¹. On Si₃N₄ part of that reaction's way has no calculated top, so the rate may be too high. On Si₃N₄ a reaction whose path wasn't found could be faster. Its calculated uptake is at least tenfold faster on TiN(100) by all 3 methods."}}, "run_times": {"about": "Measured hours of all the calculations that this pair draws on, most of which other records share. A card is a GPU.", "programs": ["dft", "dft", "PET-MAD-S 1.6.0", "dft-python", "simple-dftd3 1.7"], "r²SCAN+rVV10": {"core_hours": 4520.56}, "rev-vdW-DF2": {"core_hours": 281.06}, "optB88-vdW": {"core_hours": 309.06}, "HSE06-D3(BJ)": {"core_hours": 201.24, "card_hours": 0.07}, "ωB97M-V": {"core_hours": 598.38, "card_hours": 0.14}, "searches, and other runs": {"core_hours": 1531.67, "card_hours": 0.25}}}